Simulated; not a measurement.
{"formula": "BaSrAuP", "space_group": "F-43m", "property": "orbital make-up of the electronic states", "method": {"name": "r²SCAN+rVV10, with Löwdin's projections of the states", "program": "our DFT code", "known_error": "In our tests on 61 crystals, our DFT code and VASP agreed within 0.05 eV on a centre and 1 point on a share nine times in ten, but another choice of orbitals often changes a share by 10 to 60% of itself, and typically moves a centre by 0.1 eV, or by 0.3 for an early metal's d and 0.7 for a metal's p."}, "notes": ["Our DFT code projects the states on free atoms' orbitals, made orthogonal by Löwdin's method, and our own script averages over energy, so counts and shares are approximate.", "A shell's centre is the mean energy of the middle 80% of its filled states, over all its element's atoms, and its marks are the means around their 10% and 90% points. Its count includes its share of the bonds, so a formally empty shell has one too.", "Energies are from the valence-band top, and states are counted down to −12 eV, or −17 for Ba 5p and P 3p. A shell may have gaps between its marks, so its centre is a mean and needn't be a level. Weight in a distant band can pull a mark far out, and the centre too.", "The shares of the highest filled and the lowest empty state are means over any states that are degenerate with them. Those within 0.3 eV can differ, since a flatter band nearby can outweigh that state.", "The rest of the states lies in shells that aren't named, such as most elements' outer s, or in no orbital, as between the atoms. Most metals' empty p shells aren't projected on, so their neighbours' counts and shares take in part of that weight.", "The empty d shells of Ba and Sr are projected on for the shares, and not for the counts.", "The d shells of Ba and Sr are wide enough to take in part of the neighbours' states, so their weight in the filled states can be too high.", "These states are calculated without spin–orbit coupling, which would split Au 5d and Ba 5p."], "caution": "The crystal's structure or ground state is in some doubt; see the notes after the results.", "structure": {"cell": {"a": 7.657}, "sites": [["Ba", "4a", 0, 0, 0], ["Sr", "4b", 0.5, 0.5, 0.5], ["Au", "4c", 0.25, 0.25, 0.25], ["P", "4d", 0.75, 0.75, 0.75]], "relaxed_in": "r²SCAN+rVV10", "starting_structure": "a calculated one from the Alexandria database"}, "values": {"filled_shells": {"Ba 5p": {"electrons_per_atom": 6.0, "centre_eV": -13.25, "lower_mark_eV": -13.4, "upper_mark_eV": -12.7}, "Au 5d": {"electrons_per_atom": 9.9, "centre_eV": -3.99, "lower_mark_eV": -4.1, "upper_mark_eV": -3.8}, "P 3p": {"electrons_per_atom": 4.8, "centre_eV": -1.19, "lower_mark_eV": -2.8, "upper_mark_eV": -0.6}}, "shares_within_0.3_eV_of_the_valence_band_top_percent": {"P 3p": 61, "Sr 4d": 8, "Ba 5d": 8, "Au 5d": 2, "the rest": 22}, "shares_within_0.3_eV_of_the_conduction_band_bottom_percent": {"Ba 5d": 40, "Sr 4d": 26, "P 3p": 5, "Au 5d": 1, "the rest": 28}, "shares_of_the_highest_filled_state_percent": {"P 3p": 67, "Ba 5d": 6, "Sr 4d": 5, "Au 5d": 2, "the rest": 21}, "shares_of_the_lowest_empty_state_percent": {"Ba 5d": 42, "Sr 4d": 27, "the rest": 30}}, "ground_state": {"method": "r²SCAN+rVV10", "program": "our DFT code", "energy_above_hull_meV_per_atom": 67, "magnetic_order": "none"}, "notes_on_the_results": {"notes": ["The highest energy at which Ba 5p holds most of the states is −13.15 eV, and the next band begins 4.00 eV above that.", "The remaining notes are on the crystal's structure and ground state.", "At its size, the gap in r²SCAN+rVV10 is typically 20 to 40% too narrow, by our tests, and can be under half the real one."]}, "run_times": {"this_property": ["Our DFT code, r²SCAN+rVV10 single point with density of states, 2 runs (4 atoms, 6×6×6 k-mesh, 13×13×13 k-mesh for the density of states): 18 s each on 4 vCPUs (AMD EPYC).", "Of these, the runs added for the analysis of the shells (methods run: r²SCAN+rVV10) used 72 vCPU-seconds.", "Of these, the runs added for the analysis of the band edges (methods run: r²SCAN+rVV10) used 72 vCPU-seconds.", "A calculation may also rest on runs that weren't added for it."]}}